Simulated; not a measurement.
{"formula": "Ta5Ru6Sb", "space_group": "Immm", "property": "Mössbauer parameters", "of": {"nucleus": "121Sb"}, "method": {"name": "r²SCAN", "program": "dft", "known_error": "In our tests its isomer shifts missed 16 measured ones by 0.5 mm/s on average, and its quadrupole couplings missed 83 measured ones of various elements, three of them Sb's, by 10% in the median."}, "notes": ["The parameters are for atoms at rest. Velocities are for the γ ray of 37.13 keV. The coupling is eQVzz, for the ground level's tabulated quadrupole moment Q of −543 mb (Stone, IAEA, INDC(NDS)-0833, 2021).", "The isomer shift is against InSb, from the density at the nucleus by a straight line that is fitted to the measured shifts of 16 sites. In our tests that line put InSb itself at +0.47 mm/s, and not at zero. How well it ranks similar crystals hasn't been tested.", "Spin–orbit coupling is left out, which can move the gradients at and beside Ta and Sb. In our tests it moved some heavy elements' by next to nothing, and Bi's in Bi₂Se₃ by over half."], "values": {"sites": {"Sb": {"isomer_shift_mm_per_s": 3.51, "quadrupole_coupling_mm_per_s": 2.16, "Vzz_1e21_V_per_m2": -4.92, "asymmetry": 0.43, "Vzz_axis": "along a"}}}, "structure": {"cell": {"a": 4.314, "b": 6.879, "c": 12.778}, "sites": [["Ta", "2a", 0, 0, 0], ["Ta", "4i", 0, 0, 0.3211], ["Ta", "4j", 0.5, 0, 0.1492], ["Ru", "4h", 0, 0.2262, 0.5], ["Ru", "8l", 0, 0.2645, 0.1691], ["Sb", "2d", 0.5, 0, 0.5]], "relaxed_in": "r²SCAN", "starting_structure": "a calculated one from the Alexandria database"}, "ground_state": {"method": "r²SCAN", "program": "dft", "energy_above_hull_meV_per_atom": 68, "magnetic_order": "none"}, "notes_on_the_results": {"notes": ["By Löwdin's projections, Sb's valence shell holds 1.41 s and 3.40 p electrons, of which the p orbital along the axis of Vzz holds 1.16 electrons, and the two across it 1.12 each on average. These counts move charge from anions to cations, so they compare only between sites with like neighbours, and to about 0.03 electron. In our tests an imbalance of under 0.2 electron followed the gradient poorly. In a few test crystals an s electron was worth about −19 mm/s of shift, and a p electron +1."]}, "run_times": {"this_property": ["r²SCAN single point with electric field gradients, 2 runs (12 atoms): 7 s (480 k-points) and 29 s (1,080 k-points) on 16 vCPUs.", "r²SCAN single point (12 atoms, 480 k-points): 23 s on 16 vCPUs (Intel Xeon).", "Together these used 16 vCPU-minutes."]}}